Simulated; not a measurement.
{"formula": "Sr2VMoO6", "space_group": "Fmm2", "property": "band gap", "method": {"name": "HSE06, without phonons or spin–orbit coupling", "program": "our DFT code", "known_error": "In our tests on 44 magnetic insulators of 3d metals, HSE06 missed the measured gap, mostly an edge of absorption, by 0.7 eV on average, and was usually too wide."}, "notes": ["Those differ slightly, which adds to the error of any difference between the runs, and can by itself fail a check.", "Whether the gap is direct is judged in the zone of the magnetic cell, which is twice as large as the crystal's primitive cell and folds its bands.", "An atomic sphere holds only a third to three quarters of a 4d or 5d ion's spin.", "The remaining notes are on the crystal's structure and ground state.", "In r²SCAN+U, our DFT code puts Mo₂O₃, of which our lists have no measured sample, 0.2 eV per Mo below a mixture of Mo and MoO₂, with the metal at its fitted energy. VASP, whose U acts on other orbitals, puts it 0.1 eV above. So the energy of a reaction in which trivalent Mo changes its valence is unsure by a few tenths of an eV per Mo, which can bear on the energy above the hull.", "The gap in r²SCAN+U may be too narrow, but a U on Mo or W can also open a gap in a crystal that is really a metal.", "r²SCAN+U can choose the wrong magnetic order, or give one to a crystal that really has none."], "caution": "Some of these results are doubtful; see the notes after them.", "values": {"band_gap_eV": 1.11, "gap_type": "indirect", "least_direct_gap_eV": 1.34, "sizes_of_the_largest_moments_within_atomic_spheres_μB": {"V": 1.41, "Mo": 0.86}}, "structure": {"cell": {"a": 7.863, "b": 7.872, "c": 15.805}, "sites": [["Sr", "8b", 0.25, 0.25, 0], ["Sr", "8b", 0.25, 0.25, 0.2316], ["V", "4a", 0, 0, 0.1153], ["V", "4a", 0, 0, 0.6158], ["Mo", "4a", 0, 0, 0.3657], ["Mo", "4a", 0, 0, 0.8658], ["O", "4a", 0, 0, 0.2399], ["O", "4a", 0, 0, 0.4915], ["O", "4a", 0, 0, 0.7402], ["O", "4a", 0, 0, 0.9917], ["O", "8c", 0, 0.2487, 0.1156], ["O", "8c", 0, 0.249, 0.3659], ["O", "8d", 0.2388, 0, 0.6161], ["O", "8d", 0.2415, 0, 0.8655]], "relaxed_in": "r²SCAN+U (U = 1 eV on V and 2.7 eV on Mo)", "starting_structure": "a calculated one from the Materials Project"}, "ground_state": {"method": "r²SCAN+U", "program": "our DFT code", "energy_above_hull_meV_per_atom": 16, "band_gap_eV": 0.76, "magnetic_order": "antiferromagnetic"}, "notes_on_the_results": {"notes": ["HSE06 can hold up moments and open a false gap in a compound of a 4d or 5d metal that is really a metal, as many ruthenates and molybdates are.", "The remaining notes are on the crystal's structure and ground state.", "Another structure of this formula, one built by analogy with a form of Sr₂MnMoO₆, in space group I4/m, lies 8 meV per atom below the crystal.", "The lowest calculated mixture of competing phases rests on the fitted energy of Mo, with which that metal's compounds are usually off by 0.1 eV for each of its atoms, and seldom by over 0.3. Alloys and other metal-rich compounds of Mo are left out in r²SCAN+U, and one of them might lower the mixture."]}, "run_times": {"this_property": ["Our DFT code, HSE06 single point with band energies (40 atoms, 3×3×3 k-mesh, bands at 5 k-points, spin-polarised): 5.0 min on 32 vCPUs (Intel Xeon).", "Our DFT code, PBEsol+U single point, 2 runs (40 atoms, 6 k-points, spin-polarised): 15 to 19 s each on 4 vCPUs (AMD EPYC 9R45).", "Our DFT code, PBEsol+U search for the lowest filling of the orbitals (40 atoms, 6 k-points, spin-polarised, light settings): 9.3 min on 4 vCPUs (Intel Xeon 6975P-C).", "Our DFT code, HSE06 single point with band energies (40 atoms, 3×3×3 k-mesh, bands at 5 k-points, spin-polarised): 5.7 min on 32 vCPUs (AMD EPYC).", "Together these used 6.4 vCPU-hours."]}}